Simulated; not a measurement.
{"molecule": "MoO(OH)2", "what": "The cross section and rate for the ionisation of dihydroxooxomolybdenum by electrons, with its polarisability, in the gas", "formula": "H2MoO3", "ligands": {"OH": "hydroxo"}, "about": "Each species is calculated as one molecule in vacuum, in its lowest form found. Molecules are chosen to fill series, and some have never been made.", "series": ["The ions of MO(OH)2, in the gas", "The ions of Mo(O)X2, in the gas", "The ions of MoOₙ(OH)2, in the gas", "The ions of MoO(OH)ₙ, in the gas"], "method": {"structure": "The lowest form found of the neutral, a triplet, from starts that the learned potential OrbMol-v2 proposed. It was relaxed in ωB97X-D3(BJ), in PySCF.", "cross_section": "The binary-encounter-Bethe (BEB) model of Kim and Rudd (Phys. Rev. A 50, 3954), a formula with no fitted constant, on the binding and kinetic energies of Hartree–Fock orbitals from PySCF 2.15.1. Those are in def2-TZVP. The level with the largest share (65%) of the orbital that ωB97X-D3(BJ)'s ion lacks is moved to ωB97M-V's vertical ionisation energy, as is any that lies above that, and the others keep Hartree–Fock's energies, which are often too deep. The rates depend strongly on those levels, so they're rougher than the peak. It's the total over all the ions that a collision gives, but leaves out excitation followed by autoionisation. Orbitals of like energies are listed together. Atoms beyond Ne have that basis uncontracted, and SBKJC core potentials, after Huo and Kim (Chem. Phys. Lett. 319, 576). Ionisation from those cores is left out.", "on_G₀W₀'s_levels": "The same sum, on ωB97X-D3(BJ)'s orbitals in that basis, with their binding energies from PySCF's G₀W₀ (density-fitted, by analytic continuation), and with no level moved. Each estimates a band of the photoelectron spectrum, without spin–orbit coupling, though beyond about 20 eV a real band often breaks up into satellites. Levels that DFT puts deeper than 40 eV only keep DFT's energies, and are marked so. A level's make-up is Löwdin's, in the free atoms' orbitals. Each spin has levels of its own, which only roughly stand for the ion's multiplets.", "dipole_and_polarisability": "ωB97M-V without its VV10 term, in PySCF, with all electrons in x2c-TZVPPall and diffuse functions. The polarisability is the electronic part alone, from the dipole in small static fields."}, "checks_against_measurements": ["On 1 measured peak cross section of a transition metal's compound, BEB on Hartree–Fock's levels is off by 0.30 Å² (2.0%), but that is too few to judge. BEB on G₀W₀'s levels is off by 9.7%.", "The rates, and the cross sections away from the peak, aren't checked.", "On 23 measured first photoelectron bands of transition metals' compounds (mostly closed shells), G₀W₀ is off by a mean of 0.25 eV (2.6%) and at most 0.7 eV, which passes the limit of 5% that was set beforehand. Their deeper levels aren't checked.", "On 16 measured polarisabilities (of hydrides, halides, three metallocenes and OsO4), ωB97M-V is off by a mean of 0.31 Å³ (3.6%), which passes the limit of 6% that was set beforehand, as do its trends. It had no case like this one, so this counts as unchecked."], "doubts": ["Some of these results are doubtful; see the notes after them."], "vertical_ionisation_energy_eV": {"ωB97M-V": 8.65, "PBE0-D3(BJ)": 8.59, "r²SCAN-D4": 8.3, "B2GP-PLYP-D3(BJ)": 8.34, "CCSD(T)": 8.43}, "Hartree–Fock_orbitals_[binding_eV,kinetic_eV,electrons]": [[10.8, 52.2, 1], [10.9, 62.5, 1, "moved to the ionisation energy"], [12.8, 51.9, 1], [13.5, 59.0, 3], [13.9, 58.1, 2], [14.4, 59.6, 2], [15.0, 58.0, 2], [15.8, 57.7, 3], [16.0, 63.2, 1], [18.7, 53.2, 3], [19.0, 52.3, 1], [32.7, 81.6, 1], [34.4, 84.2, 1], [35.4, 74.4, 4], [49.5, 51.8, 1], [50.8, 50.1, 1], [53.0, 49.6, 1], [55.1, 49.8, 3], [82.8, 33.1, 1], [85.9, 32.8, 1], [559.6, 794.5, 6]], "BEB_cross_section_Å²": {"10 eV": 0.0798, "12 eV": 0.249, "15 eV": 0.759, "20 eV": 2.46, "30 eV": 5.22, "50 eV": 7.78, "70 eV": 8.71, "100 eV": 8.94, "200 eV": 7.72, "500 eV": 4.85, "1000 eV": 3.02}, "its_peak": {"eV": 94, "Å²": 8.95}, "BEB_rate_coefficient_for_Maxwellian_electrons_m³_per_s": {"kT = 2 eV": {"value": 1.6e-16, "with_the_methods'_highest_and_lowest_ionisation_energies": [1.6e-16, 1.8e-16]}, "kT = 3 eV": {"value": 1.3e-15, "with_the_methods'_highest_and_lowest_ionisation_energies": [1.3e-15, 1.4e-15]}, "kT = 5 eV": {"value": 9e-15, "with_the_methods'_highest_and_lowest_ionisation_energies": [9e-15, 9.3e-15]}, "kT = 10 eV": {"value": 5.2e-14, "with_the_methods'_highest_and_lowest_ionisation_energies": [5.2e-14, 5.3e-14]}}, "on_G₀W₀'s_levels": {"G₀W₀_levels_[binding_eV,kinetic_eV,electrons,make-up]": [[8.5, 65.7, 1, "65% Mo 4d, 31% O 2p"], [9.1, 45.6, 1, "63% Mo 4d"], [11.9, 61.0, 3, "97% O 2p"], [12.1, 59.5, 2, "92% O 2p"], [12.6, 61.2, 2, "84% O 2p"], [12.8, 62.7, 1, "79% O 2p"], [13.1, 58.3, 1, "80% O 2p"], [13.5, 55.6, 3, "70% O 2p, 29% Mo 4d"], [13.9, 60.3, 1, "66% O 2p, 27% Mo 4d"], [14.2, 60.3, 1, "63% O 2p, 29% Mo 4d"], [17.1, 54.9, 3, "70% O 2p"], [17.4, 54.4, 1, "65% O 2p"], [28.1, 84.8, 2, "82% O 2s"], [30.5, 75.0, 4, "75% O 2s"], [45.7, 50.5, 2, "98% Mo 4p", "DFT's"], [47.8, 49.8, 4, "95% Mo 4p", "DFT's"], [74.1, 33.1, 2, "97% Mo 4s", "DFT's"], [523.2, 793.9, 6, "100% O 1s", "DFT's"]], "BEB_cross_section_Å²": {"10 eV": 0.15, "12 eV": 0.418, "15 eV": 1.55, "20 eV": 3.77, "30 eV": 6.87, "50 eV": 9.7, "70 eV": 10.6, "100 eV": 10.7, "200 eV": 9.07, "500 eV": 5.62, "1000 eV": 3.48}, "its_peak": {"eV": 88, "Å²": 10.8}, "BEB_rate_coefficient_for_Maxwellian_electrons_m³_per_s": {"kT = 2 eV": 2.8e-16, "kT = 3 eV": 2.2e-15, "kT = 5 eV": 1.4e-14, "kT = 10 eV": 7.1e-14}, "agreement": "Its first level, at 8.49 eV, is 2% below ωB97M-V's vertical ionisation energy. Its peak is 20% above that on Hartree–Fock's levels, and its rate at kT = 3 eV is 70% above theirs."}, "in_ωB97M-V": {"dipole_moment_D": 1.37, "mean_polarisability_Å³": 7.58}, "atoms_in_ωB97X-D3(BJ)_Å": "Mo 0.000 0.000 0.000; O -0.581 -1.549 0.154; O 1.172 0.597 -1.377; H 1.309 0.272 -2.268; O -0.639 1.425 1.094; H -1.549 1.674 1.263", "notes_on_the_results": {"doubts": ["The singlet of MoO(OH)2 lies too close to its triplet to be sure of its spin."]}, "run_times": ["ωB97X-D3(BJ) relaxations of a neutral species, with its vibrations, and its single points in four functionals and with spin–orbit coupling, and its ions at that structure, its Hartree–Fock orbitals and its dipole in small fields, in PySCF (6 atoms): 788 s on 4 vCPUs (Intel Xeon).", "ωB97X-D3(BJ) single points of a neutral and its cation, with the neutral's Hartree–Fock orbitals and G0W0 levels, in PySCF (6 atoms): 41 s on 4 vCPUs (Intel Xeon)."]}